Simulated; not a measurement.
{"formula": "K2ScInI6", "space_group": "R3", "property": "Bader charges", "method": {"name": "r²SCAN+rVV10, with Bader's analysis of the density", "program": "our DFT code", "known_error": "In our tests on over 100 crystals, our DFT code's and VASP's mean charges of an element differed by 0.01 e in the median, and by about 0.3 e at most, in perchlorates, where our DFT code's match a calculation with all the electrons."}, "notes": ["A Bader charge is not an oxidation state: in a salt it's usually smaller, and in an alloy it also counts how the atoms share the space.", "Our own script averages the atoms' charges, and gives any maximum of the density on a bond between two like atoms of a non-metal or metalloid to those atoms.", "The values leave out spin–orbit coupling.", "The remaining notes are on the crystal's structure and ground state.", "The gap of a halide in r²SCAN+rVV10 is typically 25 to 35% too narrow, by our tests."], "values": {"mean_charges_e": {"K": 0.85, "Sc": 1.81, "In": 0.66, "I": -0.69}, "mean_basin_volumes_Å3": {"K": 23.4, "Sc": 11.5, "In": 30.6, "I": 54.2}}, "structure": {"cell": {"a": 8.472, "c": 20.693}, "sites": [["K", "3a", 0, 0, 0], ["K", "3a", 0, 0, 0.4832], ["Sc", "3a", 0, 0, 0.6987], ["In", "3a", 0, 0, 0.2058], ["I", "9b", 0.0301, 0.4129, 0.4439], ["I", "9b", 0.0752, 0.7015, 0.2823]], "relaxed_in": "r²SCAN+rVV10", "starting_structure": "a calculated one from the Alexandria database"}, "ground_state": {"method": "r²SCAN+rVV10", "program": "our DFT code", "energy_above_hull_meV_per_atom": 47, "magnetic_order": "none"}, "notes_on_the_results": {"notes": ["The basins leave out 3% of the cell, where the density is under 0.001 electrons per bohr³."]}, "run_times": {"this_property": ["Our DFT code, r²SCAN+rVV10 single point with Bader charges (10 atoms, 98 k-points): 38 s on 4 vCPUs (Intel Xeon)."]}}